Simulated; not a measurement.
{"formula": "Tl5US5", "space_group": "C2/m", "property": "magnetic ground state among collinear orders", "method": {"name": "r²SCAN+rVV10", "program": "dft", "known_error": "On compounds of Ce, Yb and the actinides in our tests, it told rightly whether a magnet has a net moment or is an antiferromagnet in 29 of 41, and gave moments to 30 of 43 that have no magnetic order. Its competing phases and elements may have used any of our builds. Put on one zero, their energies agreed within 0.13 meV per atom in nine of ten, but about one magnetic run in fifty ended in another state."}, "notes": ["The moments are spins alone, and a site's is that within a sphere whose radius is about 0.4 of its atom's shortest bond.", "A label such as S2 counts that element's sites, in the structure's order.", "The values with spin–orbit coupling rest on a further run, with no atom moved and the spins started along c. All the others leave it out. A small change in an actinide's spin doesn't show that the coupling matters little.", "A partly filled 5f shell has several states in r²SCAN, and a calculation can end in one that is up to 0.1 eV per atom above the lowest, with another gap and another ranking of the magnetic orders.", "The moments on uranium are the spins alone, without the orbital moment, which opposes the spin and is usually as large or larger. The real moments on uranium, and their order, may be quite different, or they may vanish.", "r²SCAN puts the filled 5f levels of uranium too high and the empty ones too low, so the real gap may be much wider than r²SCAN's.", "With spin–orbit coupling a gap in r²SCAN+rVV10 is usually too narrow, so it needn't be nearer the real one than the gap without."], "caution": "Some of these results are doubtful; see the notes after them.", "values": {"magnetic_order": "antiferromagnetic", "kind_of_order_is_decided_in_this_method": true, "net_moment_μB_per_formula_unit": 0.0, "site_moments_μB": {"U": [1.21, -1.21], "S2": [0.06, -0.06], "S3": [0.05, -0.05]}, "with_spin_orbit": {"sizes_of_spin_moments_μB": {"U": 1.11}}, "without_it_on_the_same_k_points": {"sizes_of_spin_moments_μB": {"U": 1.21}}, "list_of_orders": [{"order": "the ground state's order (spins opposed in all of the U–U pairs at 5.70 Å, half at 7.40 Å and all at 8.89 Å)", "energy_meV_per_magnetic_atom": -4.5}, {"order": "spins opposed in none of the U–U pairs at 5.70 Å, all at 7.40 Å and all at 8.89 Å", "energy_meV_per_magnetic_atom": -3.1}, {"order": "spins opposed in none of the U–U pairs at 5.70 Å, none at 7.40 Å and all at 8.89 Å", "energy_meV_per_magnetic_atom": -2.7}, {"order": "spins opposed in all of the U–U pairs at 5.70 Å, half at 7.40 Å and none at 8.89 Å", "energy_meV_per_magnetic_atom": -1.9}, {"order": "parallel spins", "energy_meV_per_magnetic_atom": 0}]}, "structure": {"cell": {"a": 13.649, "b": 5.704, "c": 8.885, "beta": 114.55}, "sites": [["Tl", "2a", 0, 0, 0], ["Tl", "4i", 0.2932, 0, 0.1955], ["Tl", "4i", 0.3581, 0, 0.7095], ["U", "2c", 0, 0, 0.5], ["S", "2d", 0, 0.5, 0.5], ["S", "4i", 0.1353, 0, 0.8013], ["S", "4i", 0.1579, 0, 0.4095]], "relaxed_in": "r²SCAN+rVV10", "starting_structure": "a calculated one from the Alexandria database"}, "ground_state": {"method": "r²SCAN+rVV10", "program": "dft", "energy_above_hull_meV_per_atom": 52}, "notes_on_the_results": {"notes": ["By their coarse meshes of k-points, the list's energies can be several meV off.", "Spins are opposed in all of the U–U pairs at 5.70 Å and in half at 7.40 Å. The spins form alternating (1 1 −1) layers, 4.8 Å apart. The pairs that S bridges at over 140° are U–S–U at 5.70 Å (180°), all opposed.", "This is the lowest state found from seven collinear starts. The list's distances and energies, per U, are from rougher runs with fewer k-points, on the structure relaxed from parallel spins. With the full k-points, and relaxed only where that promised a gain, this state lies 4.4 meV per U below parallel spins. Relaxing this order promised next to no gain, so its structure is the one to which the parallel start relaxed. The list leaves out further states, from −0.2 up."]}}